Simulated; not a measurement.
{"formula": "GaUBr6", "space_group": "C2/m", "property": "magnetic ordering temperature, exchange couplings and magnons", "method": {"name": "r²SCAN+rVV10 fit to collinear orders' energies, with a classical Monte Carlo", "program": "The DFT code and UppASD 6.0.2", "known_error": "Our tests had too few crystals with such spins to give its error."}, "notes": ["These values belong to the calculated collinear order, which may well not be the real one, and another order would have others.", "The couplings are from the energies of collinear orders, with the relaxed crystal held. 16 runs were made, in cells of up to 32 atoms. The k-meshes have 9 to 24 points.", "The Curie–Weiss temperature is much rougher than an ordering temperature, and can have the wrong sign where couplings compete.", "With the same couplings, quantum spins S would have mean-field and Curie–Weiss temperatures (S + 1)/S times as large as these classical ones.", "The remaining notes are on the crystal's structure and ground state.", "A partly filled 5f shell has several states in r²SCAN, and a calculation can end in one that is up to 0.1 eV per atom above the lowest, with another gap and another ranking of the magnetic orders.", "The ground state's moments on uranium are the spins alone, without the orbital moments that spin–orbit coupling brings. The real moments on uranium, and their order, may be quite different, or they may vanish.", "r²SCAN puts the filled 5f levels of uranium too high and the empty ones too low, so the real gap may be much wider than r²SCAN's, as it was by 1.5 to 2 eV in our tests of three dioxides.", "r²SCAN+rVV10 can choose the wrong magnetic order, or give one to a crystal that really has none."], "caution": "Some of these results are doubtful; see the notes after them.", "values": {"neel_temperature_K": null}, "structure": {"cell": {"a": 7.138, "b": 11.371, "c": 6.979, "beta": 105.84}, "sites": [["Ga", "2a", 0, 0, 0], ["U", "2d", 0, 0.5, 0.5], ["Br", "4i", 0.2442, 0, 0.7196], ["Br", "8j", 0.2165, 0.3364, 0.7431]], "relaxed_in": "r²SCAN+rVV10", "starting_structure": "a calculated one from the Alexandria database"}, "ground_state": {"method": "r²SCAN+rVV10", "program": "dft", "energy_above_hull_meV_per_atom": 139, "magnetic_order": "antiferromagnetic"}, "notes_on_the_results": {"notes": ["The fit is too poor for any of the figures below to be given as a value. Such a misfit comes from couplings of more than two spins, from orbitals that are filled differently in different orders, or from longer couplings than could be fitted.", "They are fitted to E = −Σ J e·e over pairs of unit vectors, so a positive J favours parallel spins. There are 5 couplings, out to 9.0 Å, which take in those of longer bonds. Of the couplings, 2 are too small to tell from none, and taken as none. The fit misses the energies by 1.0 meV per spin, where those energies span 12 meV per spin. The spins are U 1.0 μB, as their shares of the net moment when all are parallel. Spin–orbit coupling is left out, and the functional describes the f moments of U badly, so what follows may be far from the truth.", "The chief couplings in meV, each with the first atom's number of such neighbours and how their spins lie: U–U −1.28 (2 at 6.98 Å, parallel), −0.87 (2 at 7.14 Å, opposed), −3.20 (2 at 8.51 Å, opposed).", "All of one atom's couplings add up to: U +5.58 meV. In such a sum each counts as positive where it favours this order. In the model, parallel spins lie 8.1 meV per spin above this order, with the structure held.", "Cooled in UppASD, the model ends in a spiral or canted state, 0.82 meV per spin below this order. That gain is 22.7% of the cooled state's energy. In that state the U–U pairs at 6.98 Å that are parallel in this order have a mean cosine of −1.00, and the U–U pairs at 7.14 Å that are opposed in this order have a mean cosine of +1.00. The gain is under twice what the fit misses its own energies by, so it doesn't show which state is really lower.", "In a classical Monte Carlo (UppASD) the cooled state orders at 5.9 K, against 28 K in mean field. That state isn't the collinear order that was calculated. In two directions or three the order has next to no stiffness against a slow twist, since its couplings are weak there, or cancel. The Monte Carlo's figure then rests on what little holds the order together, and on the shape of the sample that was simulated, so it isn't given as a value. Whether and where the real crystal orders would also depend on quantum fluctuations and on the anisotropy, which is left out. The Curie–Weiss temperature is −41 K for these classical spins."]}, "run_times": {"this_property": ["r²SCAN+rVV10 single point, 14 runs (spin-polarised): from 9 s (16 atoms, 18 k-points) to 26 s (32 atoms, 12 k-points) on 16 vCPUs (Intel Xeon), summing to 3.3 min.", "r²SCAN+rVV10 single point, 2 runs (16 atoms, 18 k-points, spin-polarised): 23 to 27 s each on 4 vCPUs (Intel Xeon).", "UppASD, classical Heisenberg Monte Carlo temperature scan with the model's ground state (2 spins and 6 couplings per cell, supercells of some thousands of spins): 91 s on 16 vCPUs (Intel Xeon).", "Together these used 80 vCPU-minutes."]}}